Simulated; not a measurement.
{"material": "AlAs₀.₂₅P₀.₇₅/Ge on Ge(110)", "family": "junctions between semiconductors of different families", "design": {"substrate": "Ge", "face": "110", "first": "AlAs0.25P0.75", "second": "Ge"}, "junction": "AlAs₀.₂₅P₀.₇₅/Ge on Ge(110)", "substrate": "Ge", "face": "110", "method": "VASP. Each layer is strained to the substrate's lattice and relaxed in r²SCAN+rVV10. Its band edges are HSE06's, plus the shift that spin–orbit coupling gives the valence edge in r²SCAN. A superlattice of the two, relaxed in r²SCAN, lines them up. An alloy's conduction edge is the centre of its lowest unfolded valley. Its valence edge comes from the centre of its cell's three top levels, split again by the standard three-band formula, with its parents' calculated splitting under this strain and the cell's own strength of spin–orbit coupling.", "check_against_measurements": {"summary": "Against 14 measured junctions between families, the barrier for holes missed by 0.38 eV on average and by up to 0.75. Ten have germanium or its tin alloy as one side, six of them from one laboratory, and all ten steps came out too large in size. Only two join a III–V to a II–VI, and both came out about 0.2 eV too small. The other two, with silicon and copper chloride, came out 0.6 eV too small, and silicon-rich layers were left out of these rules after that was seen. Ten were measured on (001), where the offset depends on the interface's make-up, and all were calculated on (110). Barriers for electrons missed by 0.34 on average, their changes were no better than predicting none, and the gaps weren't scored.", "properties": {"barrier for holes": {"bar": "missed, with values 0.38 eV off on average against a bar of 0.34, though its error in a change is 0.17 where predicting no change has 0.49", "least_change_taken_as_resolved": "0.65 eV"}}, "failed": {"barrier for electrons": "an error in a change of 0.34 eV, against a bar of 0.17 and 0.33 for predicting no change"}}, "limits": "The atoms are at rest and the interfaces abrupt. Each layer is taken as coherent and uniform, whether or not it could be grown so. This method's gaps are mostly too small, by up to about 0.3 eV in cubic III–V compounds, 0.5 in cubic II–VI ones and 0.9 in ZnO, so it can close a narrow gap that is really open. Real interfaces between families mix and dope each other, which is left out. Against the centre of the top levels in cells of 256 atoms, in r²SCAN without spin–orbit coupling, an alloy's valence edge was mostly within 0.04 eV, but up to 0.12 too low in alloys of very unlike anions, whose highest, partly localised level lay up to 0.18 above it. The small cell also mixes the valleys, so the conduction edge can lie 0.3 eV above the cell's lowest level, and is then uncertain by about 0.1.", "definition": "A barrier is the step in energy that a carrier meets in passing from the first layer into the second, as the mean of the superlattice's two interfaces. For electrons it is the second layer's conduction edge less the first's, and for holes the first layer's valence edge less the second's.", "barriers_eV": {"HSE06": {"electrons": 0.208, "holes": -1.394}, "HSE06 with spin–orbit coupling": {"electrons": 0.208, "holes": -1.476}}, "alignment_as_calculated": "of type II, with electrons in the first layer and holes in the second, whose edges lie 0.51 eV apart (within the method's error of touching), though its smaller barrier is near enough to zero for the method's error to change the type", "first_layer": {"material": "AlAs0.25P0.75", "cell": "one special quasirandom structure of 32 atoms", "unstrained_a_by_Vegards_law_A": 5.514, "mean_strain_in_plane_percent": 2.47, "strain_along_growth_axis_percent": -1.36, "mean_tensile_stress_in_plane_GPa": 4.4, "mean_bond_lengths_A": {"Al–As": 2.463, "Al–P": 2.402}, "band_gap_eV": {"HSE06": 1.998, "HSE06 with spin–orbit coupling": 1.984}, "HSE06_valleys_above_conduction_edge_eV": {"X": [0.0, 0.0, 0.03], "Δ": [0.15, 0.16, 0.18], "L": [0.89, 0.89, 1.18, 1.18], "Γ": [1.23]}, "splitting_of_top_two_valence_bands_from_its_parents_under_this_strain_eV": 0.249, "small_cells_own_highest_level_above_the_valence_edge_eV": 0.041, "structure_before_relaxing": {"cell_A": [[7.99, 0.0, 0.0], [0.0, 11.3, 0.0], [0.0, 0.0, 7.685]], "symbols": ["Al", "As", "Al", "As", "Al", "P", "Al", "P", "Al", "P", "Al", "As", "Al", "P", "Al", "As", "Al", "P", "Al", "P", "Al", "P", "Al", "P", "Al", "P", "Al", "P", "Al", "P", "Al", "P"], "positions_A": [[0.0, 0.0, 0.961], [0.0, 1.412, 2.882], [1.998, 2.825, 2.882], [1.998, 4.238, 0.961], [0.0, 0.0, 4.803], [0.0, 1.412, 6.724], [1.998, 2.825, 6.724], [1.998, 4.238, 4.803], [0.0, 5.65, 0.961], [0.0, 7.062, 2.882], [1.998, 8.475, 2.882], [1.998, 9.888, 0.961], [0.0, 5.65, 4.803], [0.0, 7.062, 6.724], [1.998, 8.475, 6.724], [1.998, 9.888, 4.803], [3.995, 0.0, 0.961], [3.995, 1.412, 2.882], [5.993, 2.825, 2.882], [5.993, 4.238, 0.961], [3.995, 0.0, 4.803], [3.995, 1.412, 6.724], [5.993, 2.825, 6.724], [5.993, 4.238, 4.803], [3.995, 5.65, 0.961], [3.995, 7.062, 2.882], [5.993, 8.475, 2.882], [5.993, 9.888, 0.961], [3.995, 5.65, 4.803], [3.995, 7.062, 6.724], [5.993, 8.475, 6.724], [5.993, 9.888, 4.803]]}, "structure_after_relaxing": {"cell_A": [[7.99, 0.0, 0.0], [0.0, 11.3, 0.0], [0.0, 0.0, 7.692]], "symbols": ["Al", "As", "Al", "As", "Al", "P", "Al", "P", "Al", "P", "Al", "As", "Al", "P", "Al", "As", "Al", "P", "Al", "P", "Al", "P", "Al", "P", "Al", "P", "Al", "P", "Al", "P", "Al", "P"], "positions_A": [[-0.044, -0.017, 0.921], [-0.019, 1.441, 2.89], [2.042, 2.815, 2.925], [2.004, 4.265, 0.954], [-0.051, -0.024, 4.847], [-0.022, 1.437, 6.724], [1.999, 2.78, 6.691], [2.005, 4.26, 4.817], [-0.049, 5.662, 0.962], [-0.022, 7.063, 2.893], [1.997, 8.389, 2.884], [2.005, 9.892, 0.956], [-0.009, 5.626, 4.808], [-0.022, 7.063, 6.722], [2.003, 8.382, 6.73], [2.005, 9.892, 4.813], [4.039, 0.02, 0.959], [4.018, 1.437, 2.891], [5.952, 2.868, 2.887], [5.986, 4.262, 0.953], [4.046, 0.012, 4.81], [4.016, 1.438, 6.724], [5.991, 2.831, 6.727], [5.986, 4.263, 4.816], [4.044, 5.67, 0.955], [4.016, 7.064, 2.893], [5.992, 8.47, 2.891], [5.985, 9.888, 0.955], [4.004, 5.634, 4.814], [4.017, 7.065, 6.722], [5.986, 8.462, 6.724], [5.985, 9.889, 4.813]]}}, "second_layer": {"material": "Ge", "cell": "four atoms", "unstrained_a_by_Vegards_law_A": 5.65, "mean_strain_in_plane_percent": 0.0, "strain_along_growth_axis_percent": -0.0, "mean_tensile_stress_in_plane_GPa": -0.1, "mean_bond_lengths_A": {"Ge–Ge": 2.447}, "band_gap_eV": {"HSE06": 0.812, "HSE06 with spin–orbit coupling": 0.716}, "HSE06_valleys_above_conduction_edge_eV": {"L": [-0.0, -0.0, 0.0, 0.0], "Γ": [0.09], "Δ": [0.24, 0.24, 0.24], "X": [0.44, 0.44, 0.44]}, "r2SCAN_splitting_of_top_two_valence_bands_eV": 0.0, "structure_before_relaxing": {"cell_A": [[3.995, 0.0, 0.0], [0.0, 5.65, 0.0], [0.0, 0.0, 3.995]], "symbols": ["Ge", "Ge", "Ge", "Ge"], "positions_A": [[0.0, 0.0, 0.999], [0.0, 1.412, 2.996], [1.998, 2.825, 2.996], [1.998, 4.238, 0.999]]}, "structure_after_relaxing": {"cell_A": [[3.995, 0.0, 0.0], [0.0, 5.65, 0.0], [0.0, 0.0, 3.995]], "symbols": ["Ge", "Ge", "Ge", "Ge"], "positions_A": [[0.0, 0.0, 0.999], [0.0, 1.412, 2.996], [1.998, 2.825, 2.996], [1.998, 4.238, 0.999]]}}, "superlattice_before_relaxing": {"cell_A": [[7.99, 0.0, 0.0], [0.0, 11.3, 0.0], [0.0, 0.0, 31.364]], "symbols": ["Al", "As", "Al", "As", "Al", "P", "Al", "P", "Al", "P", "Al", "As", "Al", "P", "Al", "As", "Al", "P", "Al", "P", "Al", "P", "Al", "P", "Al", "P", "Al", "P", "Al", "P", "Al", "P", "Al", "As", "Al", "As", "Al", "P", "Al", "P", "Al", "P", "Al", "As", "Al", "P", "Al", "As", "Al", "P", "Al", "P", "Al", "P", "Al", "P", "Al", "P", "Al", "P", "Al", "P", "Al", "P", "Ge", "Ge", "Ge", "Ge", "Ge", "Ge", "Ge", "Ge", "Ge", "Ge", "Ge", "Ge", "Ge", "Ge", "Ge", "Ge", "Ge", "Ge", "Ge", "Ge", "Ge", "Ge", "Ge", "Ge", "Ge", "Ge", "Ge", "Ge", "Ge", "Ge", "Ge", "Ge", "Ge", "Ge", "Ge", "Ge", "Ge", "Ge", "Ge", "Ge", "Ge", "Ge", "Ge", "Ge", "Ge", "Ge", "Ge", "Ge", "Ge", "Ge", "Ge", "Ge", "Ge", "Ge", "Ge", "Ge", "Ge", "Ge", "Ge", "Ge", "Ge", "Ge", "Ge", "Ge"], "positions_A": [[7.946, 11.283, 0.921], [7.971, 1.441, 2.89], [2.042, 2.815, 2.925], [2.004, 4.265, 0.954], [7.94, 11.276, 4.847], [7.969, 1.437, 6.724], [1.999, 2.78, 6.691], [2.005, 4.26, 4.817], [7.941, 5.662, 0.962], [7.968, 7.063, 2.893], [1.997, 8.389, 2.884], [2.005, 9.892, 0.956], [7.982, 5.626, 4.808], [7.968, 7.063, 6.722], [2.003, 8.382, 6.73], [2.005, 9.892, 4.813], [4.039, 0.02, 0.959], [4.018, 1.437, 2.891], [5.952, 2.868, 2.887], [5.986, 4.262, 0.953], [4.046, 0.012, 4.81], [4.016, 1.438, 6.724], [5.991, 2.831, 6.727], [5.986, 4.263, 4.816], [4.044, 5.67, 0.955], [4.016, 7.064, 2.893], [5.992, 8.47, 2.891], [5.985, 9.888, 0.955], [4.004, 5.634, 4.814], [4.017, 7.065, 6.722], [5.986, 8.462, 6.724], [5.985, 9.889, 4.813], [7.946, 11.283, 8.613], [7.971, 1.441, 10.581], [2.042, 2.815, 10.617], [2.004, 4.265, 8.645], [7.94, 11.276, 12.539], [7.969, 1.437, 14.416], [1.999, 2.78, 14.383], [2.005, 4.26, 12.508], [7.941, 5.662, 8.653], [7.968, 7.063, 10.585], [1.997, 8.389, 10.576], [2.005, 9.892, 8.648], [7.982, 5.626, 12.499], [7.968, 7.063, 14.414], [2.003, 8.382, 14.422], [2.005, 9.892, 12.505], [4.039, 0.02, 8.651], [4.018, 1.437, 10.583], [5.952, 2.868, 10.578], [5.986, 4.262, 8.645], [4.046, 0.012, 12.502], [4.016, 1.438, 14.416], [5.991, 2.831, 14.419], [5.986, 4.263, 12.507], [4.044, 5.67, 8.647], [4.016, 7.064, 10.585], [5.992, 8.47, 10.583], [5.985, 9.888, 8.647], [4.004, 5.634, 12.506], [4.017, 7.065, 14.414], [5.986, 8.462, 14.416], [5.985, 9.889, 12.505], [7.99, 0.0, 16.382], [7.99, 1.412, 18.38], [1.998, 2.825, 18.38], [1.998, 4.238, 16.382], [7.99, 0.0, 20.378], [7.99, 1.412, 22.375], [1.998, 2.825, 22.375], [1.998, 4.238, 20.378], [7.99, 0.0, 24.373], [7.99, 1.412, 26.37], [1.998, 2.825, 26.37], [1.998, 4.238, 24.373], [7.99, 0.0, 28.368], [7.99, 1.412, 30.365], [1.998, 2.825, 30.365], [1.998, 4.238, 28.368], [7.99, 5.65, 16.382], [7.99, 7.062, 18.38], [1.998, 8.475, 18.38], [1.998, 9.888, 16.382], [7.99, 5.65, 20.378], [7.99, 7.062, 22.375], [1.998, 8.475, 22.375], [1.998, 9.888, 20.378], [7.99, 5.65, 24.373], [7.99, 7.062, 26.37], [1.998, 8.475, 26.37], [1.998, 9.888, 24.373], [7.99, 5.65, 28.368], [7.99, 7.062, 30.365], [1.998, 8.475, 30.365], [1.998, 9.888, 28.368], [3.995, 0.0, 16.382], [3.995, 1.412, 18.38], [5.993, 2.825, 18.38], [5.993, 4.238, 16.382], [3.995, 0.0, 20.378], [3.995, 1.412, 22.375], [5.993, 2.825, 22.375], [5.993, 4.238, 20.378], [3.995, 0.0, 24.373], [3.995, 1.412, 26.37], [5.993, 2.825, 26.37], [5.993, 4.238, 24.373], [3.995, 0.0, 28.368], [3.995, 1.412, 30.365], [5.993, 2.825, 30.365], [5.993, 4.238, 28.368], [3.995, 5.65, 16.382], [3.995, 7.062, 18.38], [5.993, 8.475, 18.38], [5.993, 9.888, 16.382], [3.995, 5.65, 20.378], [3.995, 7.062, 22.375], [5.993, 8.475, 22.375], [5.993, 9.888, 20.378], [3.995, 5.65, 24.373], [3.995, 7.062, 26.37], [5.993, 8.475, 26.37], [5.993, 9.888, 24.373], [3.995, 5.65, 28.368], [3.995, 7.062, 30.365], [5.993, 8.475, 30.365], [5.993, 9.888, 28.368]]}, "superlattice_after_relaxing": {"cell_A": [[7.99, 0.0, 0.0], [0.0, 11.3, 0.0], [0.0, 0.0, 31.364]], "symbols": ["Al", "As", "Al", "As", "Al", "P", "Al", "P", "Al", "P", "Al", "As", "Al", "P", "Al", "As", "Al", "P", "Al", "P", "Al", "P", "Al", "P", "Al", "P", "Al", "P", "Al", "P", "Al", "P", "Al", "As", "Al", "As", "Al", "P", "Al", "P", "Al", "P", "Al", "As", "Al", "P", "Al", "As", "Al", "P", "Al", "P", "Al", "P", "Al", "P", "Al", "P", "Al", "P", "Al", "P", "Al", "P", "Ge", "Ge", "Ge", "Ge", "Ge", "Ge", "Ge", "Ge", "Ge", "Ge", "Ge", "Ge", "Ge", "Ge", "Ge", "Ge", "Ge", "Ge", "Ge", "Ge", "Ge", "Ge", "Ge", "Ge", "Ge", "Ge", "Ge", "Ge", "Ge", "Ge", "Ge", "Ge", "Ge", "Ge", "Ge", "Ge", "Ge", "Ge", "Ge", "Ge", "Ge", "Ge", "Ge", "Ge", "Ge", "Ge", "Ge", "Ge", "Ge", "Ge", "Ge", "Ge", "Ge", "Ge", "Ge", "Ge", "Ge", "Ge", "Ge", "Ge", "Ge", "Ge", "Ge", "Ge"], "positions_A": [[7.939, 11.2, 0.963], [7.97, 1.353, 2.931], [2.043, 2.71, 2.945], [2.005, 4.207, 1.003], [7.939, 11.188, 4.876], [7.97, 1.351, 6.748], [1.999, 2.693, 6.7], [2.005, 4.173, 4.826], [7.937, 5.592, 1.008], [7.967, 6.971, 2.947], [1.998, 8.276, 2.893], [2.006, 9.824, 0.99], [7.982, 5.535, 4.843], [7.969, 6.98, 6.745], [2.003, 8.298, 6.732], [2.005, 9.806, 4.808], [4.046, -0.058, 1.016], [4.02, 1.35, 2.945], [5.952, 2.769, 2.903], [5.985, 4.194, 0.987], [4.046, -0.077, 4.844], [4.016, 1.353, 6.749], [5.991, 2.743, 6.734], [5.987, 4.177, 4.825], [4.048, 5.605, 0.997], [4.018, 6.971, 2.945], [5.992, 8.363, 2.914], [5.984, 9.811, 1.003], [4.004, 5.542, 4.849], [4.016, 6.982, 6.745], [5.987, 8.375, 6.73], [5.985, 9.803, 4.823], [7.946, 11.199, 8.633], [7.97, 1.355, 10.604], [2.042, 2.724, 10.611], [2.004, 4.18, 8.647], [7.943, 11.169, 12.55], [7.984, 1.363, 14.403], [1.998, 2.724, 14.378], [2.006, 4.175, 12.485], [7.942, 5.576, 8.668], [7.967, 6.98, 10.594], [1.998, 8.3, 10.574], [2.005, 9.808, 8.649], [7.986, 5.524, 12.494], [7.984, 6.986, 14.389], [2.0, 8.326, 14.442], [2.006, 9.8, 12.496], [4.039, -0.067, 8.666], [4.019, 1.351, 10.592], [5.952, 2.781, 10.567], [5.986, 4.179, 8.641], [4.042, -0.091, 12.499], [4.001, 1.366, 14.386], [5.992, 2.734, 14.383], [5.985, 4.176, 12.481], [4.043, 5.584, 8.663], [4.018, 6.98, 10.596], [5.992, 8.382, 10.569], [5.985, 9.805, 8.643], [4.0, 5.536, 12.507], [4.001, 6.989, 14.403], [5.99, 8.364, 14.385], [5.983, 9.795, 12.479], [7.99, 0.045, 16.385], [7.992, 1.518, 18.351], [1.997, 2.94, 18.372], [1.996, 4.257, 16.316], [7.99, 0.098, 20.351], [7.989, 1.511, 22.351], [1.997, 2.925, 22.371], [1.998, 4.335, 20.374], [7.99, 0.099, 24.35], [7.992, 1.513, 26.344], [1.997, 2.929, 26.371], [1.998, 4.338, 24.37], [7.988, 0.121, 28.345], [7.976, 1.438, 30.4], [1.998, 2.841, 30.321], [1.996, 4.342, 28.377], [7.988, 5.686, 16.382], [7.992, 7.173, 18.343], [1.998, 8.596, 18.384], [1.996, 9.91, 16.33], [7.99, 5.75, 20.346], [7.989, 7.16, 22.352], [1.998, 8.573, 22.376], [1.998, 9.985, 20.385], [7.99, 5.751, 24.355], [7.992, 7.16, 26.355], [1.998, 8.578, 26.369], [1.998, 9.986, 24.37], [7.987, 5.764, 28.361], [7.977, 7.095, 30.411], [2.0, 8.492, 30.296], [1.996, 9.999, 28.365], [3.995, 0.042, 16.371], [3.994, 1.518, 18.342], [5.993, 2.935, 18.374], [5.994, 4.258, 16.324], [3.995, 0.099, 20.348], [3.996, 1.511, 22.352], [5.993, 2.926, 22.375], [5.992, 4.334, 20.375], [3.995, 0.101, 24.355], [3.993, 1.512, 26.354], [5.993, 2.923, 26.379], [5.992, 4.336, 24.377], [3.998, 0.117, 28.36], [4.009, 1.44, 30.416], [5.992, 2.886, 30.351], [5.994, 4.347, 28.377], [3.998, 5.682, 16.388], [3.993, 7.172, 18.345], [5.992, 8.592, 18.368], [5.994, 9.913, 16.311], [3.996, 5.75, 20.347], [3.996, 7.16, 22.352], [5.992, 8.575, 22.374], [5.992, 9.984, 20.375], [3.996, 5.751, 24.354], [3.993, 7.16, 26.353], [5.992, 8.573, 26.382], [5.992, 9.984, 24.377], [3.998, 5.76, 28.355], [4.008, 7.096, 30.397], [5.989, 8.538, 30.345], [5.994, 10.005, 28.377]]}, "run_times": ["r²SCAN+rVV10 relaxation of a strained layer in VASP, 2 runs (4 to 32 atoms): 65 to 1,145 s each on 16 vCPUs (AMD EPYC, Intel Xeon).", "r²SCAN and HSE06 levels of a strained layer in VASP, 2 runs (4 to 32 atoms): 246 to 656 s each on 16 vCPUs (AMD EPYC, Intel Xeon).", "r²SCAN levels of a strained layer, without and with spin–orbit coupling, in VASP, 2 runs (4 to 32 atoms): 62 to 374 s each on 16 vCPUs (AMD EPYC, Intel Xeon).", "r²SCAN relaxation of the superlattice in VASP (128 atoms): 1,498 s on 60 vCPUs (Intel Xeon)."]}